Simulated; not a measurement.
{"formula": "Pd3Bi", "space_group": "Pmma", "property": "surface energy and work function", "of": {"face": "(0 1 0)", "terminations": ["PdBi, with 2 Pd at 1.45 Å beneath it as cut", "2 Pd, with PdBi at 1.45 Å beneath it as cut"], "pattern": "2 of 2 that end so"}, "method": {"name": "r²SCAN on a slab", "program": "dft", "known_error": "In our r²SCAN tests, work functions were 0.2 eV too low on average and up to 0.7 (37 faces of 16 crystals), and five elements' mean surface energies within 21% of measurement; compounds' are untested."}, "notes": ["The surface stress is rough: in our test on one face of a metal, it went from 0.8 to 1.9 N/m with the mesh and the thickness.", "The cut breaks 25.2 Pd–Bi (2.85 to 2.95 Å) and 25.2 Pd–Pd (2.89 to 2.90 Å) bonds per nm², for the two new faces together.", "The slab's two sides differ, so its energy and stress are their means, and any pair of numbers is in the order of the terminations.", "The slab is bare and stoichiometric. A learned potential (PET-OMat) chose its cut and starting positions, from which r²SCAN relaxed it, with its middle held. A reconstruction may have been missed, and no other thickness was tried.", "The values leave out spin–orbit coupling."], "values": {"mean_surface_energy_J_per_m2": 1.17, "work_function_eV": [4.15, 4.52], "mean_tensile_surface_stress_averaged_over_directions_N_per_m": 1.8, "outer_atoms_move_out_from_slab_middle_A": [{"Pd": -0.15, "Bi": -0.04}, {"Pd": -0.17}]}, "structure": {"cell": {"a": 9.483, "b": 5.802, "c": 5.023}, "sites": [["Pd", "2a", 0, 0, 0], ["Pd", "2f", 0.25, 0.5, 0.356], ["Pd", "4h", 0, 0.2495, 0.5], ["Pd", "4k", 0.25, 0.2497, 0.843], ["Bi", "2b", 0, 0.5, 0], ["Bi", "2e", 0.25, 0, 0.3537]], "relaxed_in": "r²SCAN", "starting_structure": "a calculated one from the Materials Project", "slab": {"atoms": 32, "thickness_A": 11.6, "surface_cell": {"a": 5.02, "b": 9.48, "gamma": 90.0}}}, "ground_state": {"method": "r²SCAN", "program": "dft", "energy_above_hull_meV_per_atom": 0, "magnetic_order": "none"}, "notes_on_the_results": {"notes": ["Another cut of this face gives 1.14 J/m², as the mean of its two sides.", "Another cut of this face gives 1.22 J/m²."]}, "run_times": {"this_property": ["The learned potential PET-OMat, first guess at the structure, which DFT may not use (16 atoms): 10 s on 4 vCPUs (AMD EPYC).", "The learned potential PET-OMat, screening and relaxations of candidate slabs, 3 runs (at most 112 atoms): from 54 s (1 face) to 5.0 min (13 faces) on 16 vCPUs (AMD EPYC), summing to 7.3 min.", "r²SCAN relaxation in a fixed cell, 2 runs (cell with vacuum, 4 steps): 82 s (48 atoms, 28 k-points) and 94 s (32 atoms, 56 k-points) on 16 vCPUs (AMD EPYC).", "r²SCAN single point, 4 runs: from 86 s (16 atoms, 770 k-points) to 4.9 min (32 atoms, 110 k-points, cell with vacuum) on 4 vCPUs, summing to 12 min.", "r²SCAN relaxation in a fixed cell, 4 runs (cell with vacuum, 4 steps): from 57 s (32 atoms, 32 k-points) to 3.0 min (96 atoms, 14 k-points) on 16 vCPUs (AMD EPYC), summing to 6.5 min.", "r²SCAN single point, 6 runs: from 31 s (16 atoms, 792 k-points) to 3.8 min (96 atoms, 30 k-points, cell with vacuum) on 16 vCPUs (AMD EPYC), summing to 8.5 min.", "Together these used 7.6 vCPU-hours.", "These runs were for 6 cuts of its faces together."]}}